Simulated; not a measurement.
{"formula": "GeSi15", "space_group": "P-1", "property": "refractive index and optical absorption", "method": {"name": "r²SCAN by independent particles, moved to HSE06's gap, without excitons, local fields, phonons or spin–orbit coupling", "program": "dft", "known_error": "In our tests on 54 crystals with direct gaps over 1.2 eV, it missed the refractive index measured below the gap by 3% on average, while Abbe numbers were about a quarter too high, and absorption near the edge was often only half the measured."}, "notes": ["The onsets share the error of HSE06's gap. In our tests on 150 semiconductors to which it gave 1 to 4 eV, HSE06 missed the measured gap by 0.3 eV on average, and was up to about 1 eV too narrow in ionic ones.", "Coordinates of k are in the reciprocal axes of the conventional cell."], "caution": "Some of these results are doubtful; see the notes after them.", "values": {"refractive_index_at_long_wavelengths": 3.35, "electronic_permittivity": 11.2, "refractive_index_at_589_nm": 3.78, "birefringence_at_long_wavelengths": 0.001, "birefringence_at_589_nm": 0.005, "abbe_number": null, "onset_of_direct_absorption_at_1_per_μm_eV": 2.94, "onset_above_band_gap_eV": 1.82, "onset_of_direct_absorption_at_10_per_μm_eV": 3.17, "direct_absorption_at_589_nm_per_μm": 0.069, "efficiency_of_an_ideal_solar_cell_0.5_μm_thick_by_direct_absorption_percent": 3.4}, "structure": {"cell": {"a": 8.628, "b": 9.451, "c": 9.451, "alpha": 70.53, "beta": 68.59, "gamma": 68.58}, "sites": [["Ge", "2i", 0.1288, 0.4033, 0.0324], ["Si", "2i", 0.1255, 0.1518, 0.0313], ["Si", "2i", 0.1255, 0.4058, 0.2857], ["Si", "2i", 0.1242, 0.657, 0.2814], ["Si", "2i", 0.1247, 0.9062, 0.5314], ["Si", "2i", 0.1262, 0.1561, 0.7804], ["Si", "2i", 0.1254, 0.6566, 0.5306], ["Si", "2i", 0.1254, 0.9069, 0.7806], ["Si", "2i", 0.3741, 0.7181, 0.094], ["Si", "2i", 0.3739, 0.9688, 0.3436], ["Si", "2i", 0.3753, 0.4688, 0.5934], ["Si", "2i", 0.3755, 0.7197, 0.8431], ["Si", "2i", 0.3754, 0.2176, 0.3454], ["Si", "2i", 0.3764, 0.2183, 0.5944], ["Si", "2i", 0.3756, 0.9673, 0.0938], ["Si", "2i", 0.3791, 0.47, 0.841]], "relaxed_in": "r²SCAN", "starting_structure": "a calculated one from the Open Quantum Materials Database"}, "ground_state": {"method": "r²SCAN", "program": "dft", "energy_above_hull_meV_per_atom": 2, "magnetic_order": "none"}, "notes_on_the_results": {"notes": ["Every transition is moved up by 0.36 eV, which makes the least direct gap 1.23 eV, as in HSE06. The band gap in HSE06 is 1.12 eV, and without phonons nothing is absorbed between the two.", "The transition across r²SCAN's least direct gap, at a point near k = (0, −0.08, 0.02), is forbidden or nearly so: its Kane energy 2|p|²/m is under 0.01 eV. The first transition at that point whose mean Kane energy is 1 eV or more lies 1.88 eV higher.", "Direct absorption that is under 1 per μm, but can still matter in a thick piece, begins at the least direct gap of 1.23 eV.", "The polarisations' onsets lie close together: their spread, from where one reaches 1 per μm to where all do, is 0.06 eV.", "Up to 8 eV, the mean ε₂, smoothed, has a peak of 49 at 4.5 eV.", "Light of 589 nm lies above the direct gap, so the index there is the real part of a complex one, which we haven't tested and which can change fast with the wavelength. The mean index rises by 0.4109 from 656 to 486 nm, for an Abbe number of 6.8, which doesn't count, since the crystal absorbs at or near those wavelengths.", "Sunlight (AM1.5G) offers 43.7 mA/cm² above the band gap of 1.12 eV, of which a film 500 nm thick on a mirror, with no reflection at its front, absorbs 4.8 by direct transitions. With only the radiative loss of a perfect absorber with that gap, a film's efficiency would be 3.4%.", "The remaining notes are on the crystal's structure and ground state.", "At its size, the gap in r²SCAN is typically 20 to 40% too narrow, by our tests, and can be under half the real one."]}, "run_times": {"this_property": ["HSE06 single point with band energies (32 atoms, 18 k-points, bands at 5 k-points): 31 s on 32 vCPUs (AMD EPYC).", "r²SCAN single point with independent-particle optics, 2 runs (32 atoms, 60 k-points): 20 s (1 k-point for the optics, 45 empty bands) and 12 min (124 empty bands) on 16 vCPUs (AMD EPYC).", "Together these used 3.5 vCPU-hours."]}}